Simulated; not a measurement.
{"material": "amorphous CaZrO₃ on Ge", "family": "amorphous insulators on silicon, germanium and other cubic channels", "design": {"channel": "Ge", "host": "Ca", "guest": "Zr", "share": 0.5, "nitrogen": 0}, "what": "one periodic stack of amorphous CaZrO₃ and Ge(001), with two interfaces", "formula": "Ca25Zr25Ge88O91", "method": "A stack is periodic, with two abrupt interfaces on Ge(001), and has no native oxide, interlayer, hydrogen or fixed charge. The insulator has just enough extra anions to take the electrons of the faces' cut bonds. The insulator was melted and quenched between the faces by the learned potential PET-MAD, with every mass set to 25 u, under restraints that keep the channel whole, its back bonds free of anions, the anions apart and the film unpolarised. Then r²SCAN relaxed it for up to about eight steps at one k-point, with the channel's inner planes held, and lined up the two sides by the potentials at their atoms. The insulator's edges are medians over 6 cells of the glass alone, which PET-MAD quenched and r²SCAN relaxed. They are from PBE0 with 1/ε∞ of exact exchange, in one snapshot of PET-MAD's zero-point and 300 K vibrations. The channel's edges are HSE06's at r²SCAN's lattice, with the valence edge raised as spin–orbit coupling raises r²SCAN's. The code is our DFT code, but for the channel's lattice and spin–orbit shift and the glass's ε∞, which are VASP's.", "check_against_measurements": {"summary": "This method failed its check, against internal photoemission from one group on 12 channels and photoemission from seven groups on silicon. Between channels, a change in the insulator's conduction edge over the channel's valence edge was 0.68 eV off (root mean square), where 0.5 was allowed and predicting no change gives 0.70. A change of insulator was 0.69 eV off for electrons, against 0.64, and 0.87 for holes, against 0.92. Without silica, both were about twice as far off as predicting no change. Against internal photoemission, the conduction edges of insulators other than silica lay 0.5 eV too low on silicon, on average, and 0.5 eV too high on germanium. Barriers for holes were 0.7 eV too high on average, and Al₂O₃'s and HfO₂'s on silicon 0.9 to 2.3 eV too high. Nine of the alloy channels weren't compared, SiGe among them. The channel's gap, which the barrier for electrons subtracts, is unchecked, as are the density, the permittivity and the bonds.", "properties": {}}, "caveats": ["The potential feels no long-range field, and it sets where the ions near the interface end up, and so the interface's dipole. Melting eight pairs again in r²SCAN moved their mean barriers by up to 0.7 eV, and the standard errors leave that out.", "A stack has a gap if r²SCAN gives it over 0.3 eV at its one k-point. The others are averaged in, and the mean is unsound if they are the majority.", "By our own rule, a cell is partly crystallised if its cations' strongest Bragg peak is over half a perfect crystal's. Glassy ones have 0.15 to 0.4 of it, and some lie between.", "The hybrid's gaps of these glasses can miss those of real films by about 2 eV either way. Silica's is 9.9 eV against a measured 8.9 (Afanas'ev and Stesmans, 2000)."], "this_stack": {"electron_barrier_ev": 2.05, "hole_barrier_ev": 3.183, "r2scan_gap_at_one_k_point_ev": 0.788}, "mean_of_all_stacks": {"electron_barrier_ev": 2.58, "hole_barrier_ev": 2.653, "percent_with_a_gap": 100.0}, "partly_crystallised": false, "strongest_bragg_peak_of_the_cations": 0.222, "mean_atom_of_the_channel_faces": {"bonds_to_insulator_anions": 2.125, "bonds_to_insulator_cations": 0.0, "bonds_along_the_face": 0.0, "share_with_under_four_bonds": 0.0}, "largest_force_left_ev_angstrom": 0.073, "quench_ps": 14.1, "structure_from_learned_potential": {"lattice_angstrom": [[11.361, 0.0, 0.0], [0.0, 11.361, 0.0], [0.0, 0.0, 32.97]], "sites_fractional": [["Ge", 0.0297, 0.9896, 0.4374], ["Ge", 0.2311, 0.2099, 0.4491], ["Ge", 0.9918, 0.4785, 0.4307], ["Ge", 0.2828, 0.762, 0.4231], ["Ge", 0.4809, 0.9804, 0.4243], ["Ge", 0.776, 0.2773, 0.4299], ["Ge", 0.539, 0.515, 0.4344], ["Ge", 0.7331, 0.7495, 0.4342], ["Ge", 0.1366, 0.3571, 0.3924], ["Ge", 0.3654, 0.1345, 0.3915], ["Ge", 0.1372, 0.8784, 0.3856], ["Ge", 0.3857, 0.6075, 0.3878], ["Ge", 0.6376, 0.3818, 0.3864], ["Ge", 0.8817, 0.1131, 0.3935], ["Ge", 0.6285, 0.873, 0.3842], ["Ge", 0.8779, 0.6287, 0.3918], ["Ge", 0.0006, 0.2469, 0.3476], ["Ge", 0.2545, 0.0082, 0.344], ["Ge", 0.0009, 0.7522, 0.3466], ["Ge", 0.2462, 0.4922, 0.3465], ["Ge", 0.5007, 0.2539, 0.3474], ["Ge", 0.754, 0.0033, 0.3455], ["Ge", 0.4996, 0.7451, 0.3443], ["Ge", 0.7569, 0.5093, 0.3442], ["Ge", 0.125, 0.125, 0.3015], ["Ge", 0.375, 0.375, 0.3015], ["Ge", 0.125, 0.625, 0.3015], ["Ge", 0.375, 0.875, 0.3015], ["Ge", 0.625, 0.125, 0.3015], ["Ge", 0.875, 0.375, 0.3015], ["Ge", 0.625, 0.625, 0.3015], ["Ge", 0.875, 0.875, 0.3015], ["Ge", 0.0, 0.0, 0.2584], ["Ge", 0.25, 0.25, 0.2584], ["Ge", 0.0, 0.5, 0.2584], ["Ge", 0.25, 0.75, 0.2584], ["Ge", 0.5, 0.0, 0.2584], ["Ge", 0.75, 0.25, 0.2584], ["Ge", 0.5, 0.5, 0.2584], ["Ge", 0.75, 0.75, 0.2584], ["Ge", 0.125, 0.375, 0.2154], ["Ge", 0.375, 0.125, 0.2154], ["Ge", 0.125, 0.875, 0.2154], ["Ge", 0.375, 0.625, 0.2154], ["Ge", 0.625, 0.375, 0.2154], ["Ge", 0.875, 0.125, 0.2154], ["Ge", 0.625, 0.875, 0.2154], ["Ge", 0.875, 0.625, 0.2154], ["Ge", 0.0, 0.25, 0.1723], ["Ge", 0.25, 0.0, 0.1723], ["Ge", 0.0, 0.75, 0.1723], ["Ge", 0.25, 0.5, 0.1723], ["Ge", 0.5, 0.25, 0.1723], ["Ge", 0.75, 0.0, 0.1723], ["Ge", 0.5, 0.75, 0.1723], ["Ge", 0.75, 0.5, 0.1723], ["Ge", 0.125, 0.125, 0.1292], ["Ge", 0.375, 0.375, 0.1292], ["Ge", 0.125, 0.625, 0.1292], ["Ge", 0.375, 0.875, 0.1292], ["Ge", 0.625, 0.125, 0.1292], ["Ge", 0.875, 0.375, 0.1292], ["Ge", 0.625, 0.625, 0.1292], ["Ge", 0.875, 0.875, 0.1292], ["Ge", 0.0036, 0.0019, 0.0828], ["Ge", 0.253, 0.244, 0.0864], ["Ge", 0.9978, 0.5019, 0.0843], ["Ge", 0.2502, 0.749, 0.0852], ["Ge", 0.4992, 0.0075, 0.0861], ["Ge", 0.7523, 0.2466, 0.084], ["Ge", 0.5034, 0.5002, 0.0862], ["Ge", 0.7504, 0.748, 0.0867], ["Ge", 0.1265, 0.3701, 0.0443], ["Ge", 0.3591, 0.1089, 0.0406], ["Ge", 0.1368, 0.8782, 0.0393], ["Ge", 0.3754, 0.6207, 0.0434], ["Ge", 0.6289, 0.3779, 0.0427], ["Ge", 0.8754, 0.1231, 0.0372], ["Ge", 0.6405, 0.8896, 0.0462], ["Ge", 0.8583, 0.6161, 0.0408], ["Ge", 0.987, 0.272, 0.9979], ["Ge", 0.2747, 0.945, 0.9808], ["Ge", 0.9803, 0.7592, 0.0057], ["Ge", 0.2697, 0.4703, 0.0007], ["Ge", 0.477, 0.2668, 0.0083], ["Ge", 0.7789, 0.971, 0.9921], ["Ge", 0.5059, 0.7649, 0.011], ["Ge", 0.7574, 0.4733, 0.9898], ["Zr", 0.0867, 0.0359, 0.8375], ["O", 0.9697, 0.4159, 0.8984], ["O", 0.452, 0.5282, 0.9115], ["O", 0.1, 0.1191, 0.4583], ["Zr", 0.2068, 0.2632, 0.5384], ["Zr", 0.9451, 0.4981, 0.5394], ["O", 0.5504, 0.2345, 0.962], ["O", 0.6054, 0.9642, 0.7164], ["Ca", 0.3263, 0.1605, 0.7919], ["O", 0.9564, 0.6517, 0.8777], ["Ca", 0.7554, 0.0175, 0.7713], ["O", 0.3439, 0.3264, 0.8919], ["Ca", 0.2488, 0.1642, 0.904], ["O", 0.1246, 0.8652, 0.7139], ["O", 0.2665, 0.2076, 0.6518], ["O", 0.4671, 0.7749, 0.8918], ["O", 0.7173, 0.2216, 0.7849], ["O", 0.8994, 0.8734, 0.9778], ["O", 0.043, 0.3459, 0.5435], ["O", 0.0122, 0.5508, 0.4772], ["Ca", 0.7019, 0.108, 0.5975], ["Zr", 0.5005, 0.3453, 0.9127], ["Ca", 0.3139, 0.8453, 0.8452], ["Zr", 0.0727, 0.6856, 0.8309], ["O", 0.0952, 0.2139, 0.8572], ["O", 0.506, 0.3933, 0.5699], ["O", 0.3843, 0.375, 0.9817], ["O", 0.9982, 0.8855, 0.4759], ["O", 0.7309, 0.8352, 0.479], ["O", 0.9193, 0.6733, 0.5337], ["O", 0.6162, 0.3887, 0.8605], ["O", 0.113, 0.5032, 0.8204], ["O", 0.8757, 0.2235, 0.6133], ["O", 0.4572, 0.4703, 0.7434], ["O", 0.5326, 0.7611, 0.6329], ["Zr", 0.0794, 0.6886, 0.5951], ["O", 0.7183, 0.993, 0.9437], ["O", 0.9907, 0.0405, 0.894], ["Ca", 0.2946, 0.4916, 0.8623], ["O", 0.4294, 0.5452, 0.8166], ["Zr", 0.6244, 0.3547, 0.5243], ["O", 0.8119, 0.9981, 0.6489], ["O", 0.2093, 0.2929, 0.7542], ["O", 0.6464, 0.6905, 0.7084], ["O", 0.8903, 0.7923, 0.7061], ["O", 0.5268, 0.176, 0.888], ["Ca", 0.6003, 0.8144, 0.837], ["O", 0.4106, 0.8562, 0.98], ["O", 0.1141, 0.1363, 0.5689], ["O", 0.8053, 0.039, 0.5442], ["O", 0.9894, 0.5281, 0.5992], ["Zr", 0.0114, 0.9127, 0.7574], ["O", 0.7671, 0.2441, 0.7032], ["O", 0.6962, 0.8161, 0.7783], ["O", 0.5295, 0.4429, 0.4818], ["O", 0.2037, 0.8604, 0.9426], ["O", 0.2068, 0.5226, 0.9551], ["Zr", 0.8925, 0.1587, 0.6691], ["O", 0.3096, 0.9295, 0.6216], ["O", 0.226, 0.7098, 0.4685], ["O", 0.5325, 0.0177, 0.4739], ["O", 0.3963, 0.8567, 0.444], ["Ca", 0.9266, 0.1895, 0.5487], ["O", 0.4009, 0.7151, 0.7159], ["O", 0.1383, 0.5932, 0.5423], ["O", 0.5464, 0.1921, 0.6327], ["Zr", 0.0801, 0.7168, 0.5021], ["O", 0.6909, 0.6671, 0.8701], ["Zr", 0.4154, 0.7954, 0.5905], ["Ca", 0.055, 0.6541, 0.7165], ["Ca", 0.0301, 0.8503, 0.9167], ["O", 0.3475, 0.1589, 0.5736], ["Ca", 0.7106, 0.8279, 0.6607], ["O", 0.2685, 0.0426, 0.8476], ["O", 0.2785, 0.6847, 0.6065], ["O", 0.478, 0.9281, 0.5513], ["Ca", 0.1375, 0.1353, 0.7127], ["Zr", 0.967, 0.2356, 0.8962], ["O", 0.093, 0.7287, 0.6552], ["Zr", 0.5494, 0.4265, 0.7998], ["Zr", 0.3493, 0.6302, 0.7678], ["O", 0.4062, 0.4174, 0.6602], ["O", 0.8847, 0.3755, 0.4489], ["O", 0.5877, 0.1815, 0.5404], ["O", 0.7121, 0.4716, 0.7774], ["Zr", 0.3418, 0.3626, 0.7148], ["O", 0.8837, 0.3805, 0.9788], ["O", 0.7836, 0.4118, 0.5389], ["Zr", 0.9779, 0.8816, 0.6628], ["Ca", 0.5792, 0.1548, 0.6975], ["Ca", 0.5056, 0.5956, 0.6731], ["O", 0.9867, 0.7345, 0.7799], ["O", 0.1853, 0.6409, 0.8867], ["Zr", 0.4191, 0.2961, 0.6132], ["Ca", 0.8935, 0.8667, 0.5462], ["Ca", 0.3155, 0.6988, 0.9363], ["O", 0.8012, 0.2032, 0.8753], ["O", 0.3107, 0.1413, 0.4943], ["Ca", 0.2693, 0.7998, 0.6714], ["O", 0.1068, 0.8557, 0.8512], ["O", 0.3292, 0.0659, 0.9536], ["Ca", 0.7266, 0.0409, 0.4849], ["Ca", 0.8071, 0.9995, 0.8791], ["O", 0.924, 0.8046, 0.6117], ["O", 0.614, 0.6486, 0.4501], ["Zr", 0.8172, 0.3382, 0.7532], ["O", 0.216, 0.3352, 0.4811], ["O", 0.5906, 0.6983, 0.9729], ["O", 0.0147, 0.681, 0.9601], ["O", 0.7029, 0.4998, 0.9397], ["Ca", 0.8003, 0.6609, 0.7534], ["O", 0.453, 0.7888, 0.7911], ["O", 0.0507, 0.224, 0.9513], ["O", 0.097, 0.8184, 0.5521], ["O", 0.9595, 0.2921, 0.782], ["O", 0.022, 0.2691, 0.6838], ["Zr", 0.217, 0.0764, 0.6153], ["Ca", 0.0595, 0.3512, 0.6199], ["O", 0.0728, 0.0371, 0.6507], ["Zr", 0.5579, 0.813, 0.7405], ["O", 0.2317, 0.7091, 0.8018], ["Ca", 0.5303, 0.7939, 0.4971], ["Zr", 0.4493, 0.083, 0.5273], ["O", 0.9437, 0.4938, 0.7407], ["Ca", 0.7947, 0.4993, 0.8749], ["O", 0.4539, 0.6891, 0.5452], ["O", 0.9252, 0.9824, 0.8098], ["O", 0.414, 0.214, 0.7274], ["Zr", 0.6402, 0.1944, 0.8423], ["Zr", 0.5785, 0.6478, 0.9147], ["Zr", 0.0563, 0.5594, 0.9194], ["Ca", 0.3294, 0.5429, 0.5541], ["O", 0.2585, 0.3711, 0.5821], ["O", 0.6562, 0.0175, 0.8355], ["O", 0.1395, 0.0328, 0.7764], ["O", 0.707, 0.2412, 0.4761], ["O", 0.4911, 0.2656, 0.8073], ["O", 0.2172, 0.5276, 0.7371], ["Ca", 0.524, 0.0446, 0.9387], ["O", 0.9371, 0.0317, 0.7203], ["Zr", 0.0829, 0.4138, 0.7702]]}, "structure_after_r2scan": {"lattice_angstrom": [[11.361, 0.0, 0.0], [0.0, 11.361, 0.0], [0.0, 0.0, 32.97]], "sites_fractional": [["Ge", 0.03, 0.9883, 0.4359], ["Ge", 0.229, 0.2109, 0.4462], ["Ge", 0.9883, 0.4792, 0.429], ["Ge", 0.2805, 0.7591, 0.4228], ["Ge", 0.4806, 0.9754, 0.4226], ["Ge", 0.7774, 0.2744, 0.4296], ["Ge", 0.5378, 0.5112, 0.4324], ["Ge", 0.7304, 0.744, 0.4324], ["Ge", 0.1344, 0.3576, 0.3924], ["Ge", 0.3665, 0.1308, 0.3915], ["Ge", 0.1375, 0.8762, 0.3849], ["Ge", 0.3826, 0.6051, 0.3878], ["Ge", 0.6388, 0.3781, 0.3858], ["Ge", 0.8812, 0.1108, 0.3931], ["Ge", 0.6277, 0.8694, 0.3831], ["Ge", 0.8773, 0.6273, 0.3907], ["Ge", 0.0003, 0.2473, 0.347], ["Ge", 0.2547, 0.0071, 0.3433], ["Ge", 0.0003, 0.7514, 0.3455], ["Ge", 0.2444, 0.4904, 0.3456], ["Ge", 0.4999, 0.2519, 0.3466], ["Ge", 0.7529, 0.002, 0.3447], ["Ge", 0.497, 0.7424, 0.3437], ["Ge", 0.7559, 0.508, 0.3435], ["Ge", 0.125, 0.125, 0.3015], ["Ge", 0.375, 0.375, 0.3015], ["Ge", 0.125, 0.625, 0.3015], ["Ge", 0.375, 0.875, 0.3015], ["Ge", 0.625, 0.125, 0.3015], ["Ge", 0.875, 0.375, 0.3015], ["Ge", 0.625, 0.625, 0.3015], ["Ge", 0.875, 0.875, 0.3015], ["Ge", 0.0, 0.0, 0.2584], ["Ge", 0.25, 0.25, 0.2584], ["Ge", 0.0, 0.5, 0.2584], ["Ge", 0.25, 0.75, 0.2584], ["Ge", 0.5, 0.0, 0.2584], ["Ge", 0.75, 0.25, 0.2584], ["Ge", 0.5, 0.5, 0.2584], ["Ge", 0.75, 0.75, 0.2584], ["Ge", 0.125, 0.375, 0.2154], ["Ge", 0.375, 0.125, 0.2154], ["Ge", 0.125, 0.875, 0.2154], ["Ge", 0.375, 0.625, 0.2154], ["Ge", 0.625, 0.375, 0.2154], ["Ge", 0.875, 0.125, 0.2154], ["Ge", 0.625, 0.875, 0.2154], ["Ge", 0.875, 0.625, 0.2154], ["Ge", 0.0, 0.25, 0.1723], ["Ge", 0.25, 0.0, 0.1723], ["Ge", 0.0, 0.75, 0.1723], ["Ge", 0.25, 0.5, 0.1723], ["Ge", 0.5, 0.25, 0.1723], ["Ge", 0.75, 0.0, 0.1723], ["Ge", 0.5, 0.75, 0.1723], ["Ge", 0.75, 0.5, 0.1723], ["Ge", 0.125, 0.125, 0.1292], ["Ge", 0.375, 0.375, 0.1292], ["Ge", 0.125, 0.625, 0.1292], ["Ge", 0.375, 0.875, 0.1292], ["Ge", 0.625, 0.125, 0.1292], ["Ge", 0.875, 0.375, 0.1292], ["Ge", 0.625, 0.625, 0.1292], ["Ge", 0.875, 0.875, 0.1292], ["Ge", 0.0026, 0.001, 0.083], ["Ge", 0.251, 0.2445, 0.0861], ["Ge", 0.9958, 0.5018, 0.0846], ["Ge", 0.2474, 0.751, 0.0852], ["Ge", 0.4965, 0.0099, 0.0864], ["Ge", 0.7491, 0.2478, 0.0851], ["Ge", 0.5015, 0.5021, 0.0864], ["Ge", 0.7486, 0.7488, 0.0872], ["Ge", 0.1202, 0.3669, 0.0441], ["Ge", 0.3539, 0.1067, 0.0399], ["Ge", 0.1297, 0.8744, 0.0378], ["Ge", 0.3719, 0.6224, 0.0433], ["Ge", 0.6234, 0.3759, 0.0431], ["Ge", 0.8693, 0.1219, 0.0389], ["Ge", 0.6334, 0.8868, 0.0472], ["Ge", 0.8539, 0.6156, 0.0412], ["Ge", 0.9751, 0.27, 0.9988], ["Ge", 0.2651, 0.9447, 0.9798], ["Ge", 0.9725, 0.7544, 0.0042], ["Ge", 0.2633, 0.4708, 0.0026], ["Ge", 0.4699, 0.2672, 0.0089], ["Ge", 0.7722, 0.9686, 0.9945], ["Ge", 0.4993, 0.7676, 0.0099], ["Ge", 0.7518, 0.4746, 0.9917], ["Zr", 0.0812, 0.0209, 0.8342], ["O", 0.9656, 0.4008, 0.8986], ["O", 0.4481, 0.5266, 0.9126], ["O", 0.0986, 0.119, 0.456], ["Zr", 0.1997, 0.2553, 0.5354], ["Zr", 0.9426, 0.494, 0.5367], ["O", 0.5404, 0.2351, 0.9619], ["O", 0.5833, 0.9674, 0.7234], ["Ca", 0.3224, 0.1398, 0.7844], ["O", 0.9516, 0.6335, 0.8754], ["Ca", 0.7428, 0.0114, 0.771], ["O", 0.3353, 0.3327, 0.8916], ["Ca", 0.276, 0.1517, 0.892], ["O", 0.1207, 0.8585, 0.7108], ["O", 0.2535, 0.2019, 0.6489], ["O", 0.4615, 0.7658, 0.8891], ["O", 0.6977, 0.2352, 0.7877], ["O", 0.8899, 0.8711, 0.9784], ["O", 0.036, 0.3407, 0.5403], ["O", 0.0043, 0.5556, 0.4755], ["Ca", 0.6893, 0.0919, 0.5947], ["Zr", 0.4907, 0.3459, 0.9129], ["Ca", 0.3131, 0.8307, 0.8414], ["Zr", 0.0698, 0.6686, 0.8298], ["O", 0.0966, 0.1939, 0.8565], ["O", 0.5012, 0.3903, 0.5681], ["O", 0.377, 0.3761, 0.9831], ["O", 0.9993, 0.8838, 0.4748], ["O", 0.7312, 0.8288, 0.4772], ["O", 0.9202, 0.6713, 0.536], ["O", 0.6072, 0.3758, 0.8608], ["O", 0.1047, 0.4857, 0.8187], ["O", 0.8571, 0.2093, 0.6113], ["O", 0.4519, 0.4539, 0.7414], ["O", 0.5319, 0.75, 0.6283], ["Zr", 0.0695, 0.6801, 0.5929], ["O", 0.7077, 0.9949, 0.9471], ["O", 0.9799, 0.024, 0.8904], ["Ca", 0.2938, 0.4928, 0.8578], ["O", 0.4392, 0.5293, 0.814], ["Zr", 0.6204, 0.3517, 0.5227], ["O", 0.797, 0.9823, 0.6469], ["O", 0.1999, 0.2766, 0.7502], ["O", 0.6453, 0.6835, 0.7032], ["O", 0.8906, 0.7784, 0.7053], ["O", 0.5062, 0.1658, 0.889], ["Ca", 0.5989, 0.8008, 0.8341], ["O", 0.4066, 0.8625, 0.9792], ["O", 0.101, 0.1358, 0.5681], ["O", 0.7983, 0.0332, 0.5414], ["O", 0.9856, 0.5168, 0.5973], ["Zr", 0.0015, 0.8974, 0.7547], ["O", 0.7569, 0.2231, 0.7044], ["O", 0.6937, 0.8058, 0.7751], ["O", 0.5267, 0.4383, 0.4799], ["O", 0.1958, 0.8498, 0.944], ["O", 0.1969, 0.5243, 0.9579], ["Zr", 0.8788, 0.1432, 0.6665], ["O", 0.3047, 0.9235, 0.6202], ["O", 0.2256, 0.71, 0.4691], ["O", 0.5322, 0.0133, 0.4723], ["O", 0.3945, 0.8543, 0.4429], ["Ca", 0.9107, 0.1908, 0.546], ["O", 0.3983, 0.7021, 0.713], ["O", 0.1344, 0.5899, 0.5405], ["O", 0.5359, 0.1831, 0.6293], ["Zr", 0.0773, 0.7179, 0.5011], ["O", 0.6899, 0.6613, 0.8709], ["Zr", 0.4098, 0.7894, 0.588], ["Ca", 0.0532, 0.6395, 0.7142], ["Ca", 0.0268, 0.8401, 0.9144], ["O", 0.3378, 0.1503, 0.571], ["Ca", 0.7221, 0.7928, 0.6501], ["O", 0.2666, 0.024, 0.8401], ["O", 0.2751, 0.6788, 0.6048], ["O", 0.4753, 0.9245, 0.5498], ["Ca", 0.124, 0.1218, 0.7097], ["Zr", 0.9638, 0.2192, 0.8948], ["O", 0.0871, 0.7184, 0.6532], ["Zr", 0.5496, 0.4025, 0.796], ["Zr", 0.3551, 0.6131, 0.7659], ["O", 0.3993, 0.4084, 0.6574], ["O", 0.8843, 0.3747, 0.4483], ["O", 0.5802, 0.1792, 0.5387], ["O", 0.7064, 0.467, 0.7731], ["Zr", 0.3318, 0.3528, 0.7116], ["O", 0.8821, 0.3889, 0.9814], ["O", 0.7803, 0.4081, 0.5378], ["Zr", 0.975, 0.8721, 0.6621], ["Ca", 0.5679, 0.143, 0.694], ["Ca", 0.5011, 0.5864, 0.6689], ["O", 0.9896, 0.7186, 0.7777], ["O", 0.1776, 0.6282, 0.8872], ["Zr", 0.4116, 0.2902, 0.6098], ["Ca", 0.8913, 0.8651, 0.5465], ["Ca", 0.3096, 0.6916, 0.936], ["O", 0.7927, 0.1919, 0.8761], ["O", 0.3075, 0.1395, 0.4918], ["Ca", 0.2646, 0.79, 0.669], ["O", 0.1041, 0.8407, 0.8486], ["O", 0.3129, 0.0617, 0.9494], ["Ca", 0.7275, 0.0333, 0.4811], ["Ca", 0.7922, 0.9921, 0.8834], ["O", 0.9107, 0.7906, 0.6118], ["O", 0.6121, 0.6442, 0.4487], ["Zr", 0.8109, 0.3305, 0.7512], ["O", 0.2122, 0.334, 0.4795], ["O", 0.5863, 0.7077, 0.9711], ["O", 0.9975, 0.6758, 0.9578], ["O", 0.6971, 0.4989, 0.9415], ["Ca", 0.7951, 0.6488, 0.7504], ["O", 0.4515, 0.7712, 0.7877], ["O", 0.0213, 0.2076, 0.9525], ["O", 0.0931, 0.8169, 0.5523], ["O", 0.9506, 0.2787, 0.7804], ["O", 0.0066, 0.2558, 0.6807], ["Zr", 0.2092, 0.069, 0.6125], ["Ca", 0.0525, 0.3357, 0.6175], ["O", 0.0623, 0.0272, 0.6466], ["Zr", 0.5554, 0.8032, 0.7371], ["O", 0.2385, 0.6756, 0.8052], ["Ca", 0.5282, 0.7907, 0.4952], ["Zr", 0.4448, 0.0786, 0.5247], ["O", 0.9392, 0.4786, 0.7383], ["Ca", 0.7885, 0.4875, 0.8763], ["O", 0.4455, 0.6861, 0.5418], ["O", 0.9201, 0.9708, 0.8055], ["O", 0.4071, 0.2055, 0.724], ["Zr", 0.6258, 0.1839, 0.8443], ["Zr", 0.5753, 0.6461, 0.9146], ["Zr", 0.0489, 0.5471, 0.9199], ["Ca", 0.3239, 0.5371, 0.5502], ["O", 0.2536, 0.3641, 0.5785], ["O", 0.6506, 0.0082, 0.8355], ["O", 0.13, 0.0192, 0.7729], ["O", 0.7104, 0.2362, 0.4762], ["O", 0.4755, 0.2476, 0.8085], ["O", 0.2145, 0.5118, 0.7354], ["Ca", 0.5129, 0.0423, 0.9429], ["O", 0.931, 0.0157, 0.7156], ["Zr", 0.077, 0.3978, 0.7683]]}, "definitions": "The barrier for holes is the channel's valence edge less the insulator's, and that for electrons is the insulator's conduction edge less the channel's. By our own rule, the glass's valence edge passes over one filled level for every 20 anions, which in oxides usually puts it 0.2 to 0.7 eV under the highest, and with nitrogen can put it further. Its conduction edge passes over up to as many empty levels that are spread over fewer than ten atoms.", "run_times": ["r²SCAN and HSE06 on the channel's crystal in our DFT code (8 atoms): 44 s on 16 vCPUs (Intel Xeon).", "melt, quench and vibrations of the glass with PET-MAD, 6 runs (105 atoms): 1,659 to 1,747 s each on 4 vCPUs (AMD EPYC).", "r²SCAN relaxation of the glass in our DFT code, 6 runs (105 atoms): 138 to 1,186 s each on 16 vCPUs (AMD EPYC, Intel Xeon).", "levels of the glass in our DFT code, once with HSE06 and twice with dielectric-dependent PBE0, 6 runs (105 atoms): 215 to 471 s each on 16 vCPUs (AMD EPYC, Intel Xeon).", "melt and quench of the insulator on the channel with PET-MAD, 10 runs (229 atoms): 800 to 1,301 s each on 16 vCPUs (AMD EPYC, Intel Xeon).", "r²SCAN relaxation of the stack in our DFT code, 10 runs (229 atoms): 224 to 701 s each on 16 vCPUs (AMD EPYC, Intel Xeon)."]}